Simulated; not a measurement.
{"formula": "C10H10F6N2Ti", "space_group": "Ibam", "property": "effective masses", "method": {"name": "r²SCAN+rVV10 without spin–orbit coupling or phonons, as the bare bands' conductivity masses, averaged over each edge's carriers at 300 K", "program": "The DFT code and BoltzTraP2 26.3.1"}, "notes": ["A carrier's mass is the harmonic mean over directions.", "The distance to the next band is the least at one k-point, among the states within 0.1 eV of the edge.", "A density-of-states mass gives the effective density of states at 300 K, and can lie under the conductivity mass where a band isn't parabolic.", "Values are capped at 50 mₑ. A heavier mass is only rough, and the interpolation's noise can make it far too light.", "Coordinates of k are in the reciprocal axes of the conventional cell.", "The remaining notes are on the crystal's structure and ground state.", "In a crystal of molecules, the gap in r²SCAN+rVV10 was typically 35 to 45% narrower than by G₀W₀ in our tests."], "caution": "Some of these results are doubtful; see the notes after them.", "values": {"electron_mass_mₑ": 8.2, "electron_masses_by_direction_mₑ": {"along b": 4.5, "along c": 14, "along a": 15}, "electron_density_of_states_mass_mₑ": 9.9, "effective_density_of_conduction_states_at_300_K_per_cm3": 7.8e+20, "conduction_bottom_at": "Γ", "distance_to_the_next_conduction_band_eV": 0.0, "hole_mass_mₑ": 31, "hole_masses_by_direction_mₑ": {"along a": 15, "along c": "over 50", "along b": "over 50"}, "hole_density_of_states_mass_mₑ": 27, "effective_density_of_valence_states_at_300_K_per_cm3": 3.5e+21, "valence_top_at": "zone-boundary point k = (0, 0, 1)", "distance_to_the_next_valence_band_eV": 0.0}, "structure": {"cell": {"a": 6.874, "b": 11.772, "c": 13.118}, "sites": [["N", "8g", 0, 0.2064, 0.25], ["H", "8g", 0, 0.119, 0.25], ["H", "16k", 0.1117, 0.4213, 0.0964], ["H", "16k", 0.1153, 0.2089, 0.1041], ["Ti", "4c", 0, 0, 0], ["C", "8g", 0, 0.4376, 0.25], ["C", "16k", 0.0605, 0.3779, 0.1637], ["C", "16k", 0.0634, 0.2609, 0.1663], ["F", "8h", 0, 0, 0.1445], ["F", "8j", 0.1331, 0.8621, 0], ["F", "8j", 0.2367, 0.0779, 0]], "relaxed_in": "r²SCAN+rVV10", "starting_structure": "a measured one from the Crystallography Open Database"}, "ground_state": {"method": "r²SCAN+rVV10", "program": "dft", "energy_above_hull_meV_per_atom": 176, "magnetic_order": "none"}, "notes_on_the_results": {"notes": ["The conduction band comes within 0.02 eV of its bottom at a point near k = (0.26, 0, 0) too.", "The valence band comes within 0.02 eV of its top at a point near k = (0.26, 0, 0) too.", "Holes, whose edge lies at the zone-boundary point k = (0, 0, 1): 15.1 mₑ along a, 57 along c and 79 along b, with a harmonic mean of 31.1. Their band comes within 0.02 eV of that edge at a point near k = (0.26, 0, 0), where the gap counts as direct. Their density-of-states mass, with all bands and valleys, is 27.1 mₑ. At the edge's own wavevector, the next band lies 0.06 eV lower. Among the states within 0.1 eV of the edge, that vertical distance falls to zero.", "A check of the slopes at some points suggests that the interpolation makes the holes about 11% too heavy."], "on_the_method": {"known_error": "We have no test on crystals of molecules or on bands as narrow as its electrons' and holes', whose masses depend strongly on the functional, and whose real carriers often hop as small polarons."}}, "run_times": {"this_property": ["r²SCAN+rVV10 single point with band energies, 7 runs (58 atoms, 24 k-points): from 7 s (bands at 24 k-points) to 44 s (bands at 148 k-points) on 16 vCPUs (AMD EPYC), summing to 2.6 min.", "BoltzTraP2, band interpolation and Boltzmann transport (58 atoms, 8 bands, 324 irreducible k-points): 8 s on 4 vCPUs (AMD EPYC).", "Together these used 43 vCPU-minutes."]}}